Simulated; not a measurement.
{"series": "A molecule breaks one of a surface atom's bonds (the proton's relay: none; the surface: Ge(111), with one H on each top Ge atom; the site: 1; the bond: to *Ge (a back bond); the atom's end groups: H; the atom's bonds to the solid: 3)", "what_changes": "the etchant", "about": "These values are gathered from the members' own records, and the series may have further members that aren't given here. A pair of members is compared in the methods that have both. The methods disagree on it if two put it in opposite orders, each by more than any stated margin, and it's otherwise too close to tell if one is within that margin. Signs are counted likewise. A percentage is null where the mean size is within the margin. Agreement between methods doesn't show that they're right.", "quantities": [{"quantity": "the barrier from the lowest earlier minimum on the surface to the saddle, in eV", "methods_and_checks": [{"for": ["Br₂", "Cl₂", "F₂"], "about": "Plane-wave PAW DFT on slabs in VASP 6.6.1, with no zero-point terms. A learned potential proposed the structures, r²SCAN+rVV10 converged them, and any other method is a single point on those. Where 17 saddles from the same search were set against experiments, mostly for small molecules on silicon and metals, r²SCAN+rVV10's energy from the gas was off by 0.38 eV on average (70% of their mean size), and too low in 16. Against seven measured activation energies of eliminations from silanes, halodisilanes and germanes in the gas, r²SCAN+rVV10 with zero-point terms was off by 0.18 eV on average (8%), and missed our mark on the changes between like reactions (0.28 eV off, or about 100% of their mean size). On those molecules ωB97M-V (7%) and CCSD(T) (5%) met our marks. The highest step of one atom's removal didn't predict the measured activation energies of eight whole etches of Si and SiO₂, and missed our mark. Three of those, all by halogens or their atoms, had a stage for which no path to a stable product was found, and the other five were off by 0.8 eV on average (about 80%). These checks, and any counts of repeated searches, are from calculations in our DFT code, another code. The quickest 26 of 28 steps that were searched afresh in both codes had the same sort of outcome, though in one a search found only a part of the path. Their r²SCAN+rVV10 barriers and other energies differed by a mean 0.018 eV (under 2%), and by at most 0.05 eV but for two reaction energies (0.13 and 0.28 eV), whose searches probably found different products. The other 2 weren't compared. RPBE has no dispersion term, so can put a state that dispersion binds, as it does a large adsorbed molecule, far too high. The methods' agreement is therefore also counted without it."}, {"for": ["HBr", "HCl", "HF", "H₂", "H₂O", "NH₃"], "about": "Plane-wave PAW DFT on slabs in VASP 6.6.1, with no zero-point terms. A learned potential proposed the structures, r²SCAN+rVV10 converged them, and any other method is a single point on those. Where 17 saddles from the same search were set against experiments, mostly for small molecules on silicon and metals, r²SCAN+rVV10's energy from the gas was off by 0.38 eV on average (70% of their mean size), and too low in 16. Against seven measured activation energies of eliminations from silanes, halodisilanes and germanes in the gas, r²SCAN+rVV10 with zero-point terms was off by 0.18 eV on average (8%), and missed our mark on the changes between like reactions (0.28 eV off, or about 100% of their mean size). On those molecules ωB97M-V (7%) and CCSD(T) (5%) met our marks. The highest step of one atom's removal didn't predict the measured activation energies of eight whole etches of Si and SiO₂, and missed our mark. Three of those, all by halogens or their atoms, had a stage for which no path to a stable product was found, and the other five were off by 0.8 eV on average (about 80%). These checks, and any counts of repeated searches, are from calculations in our DFT code, another code. The quickest 26 of 28 steps that were searched afresh in both codes had the same sort of outcome, though in one a search found only a part of the path. Their r²SCAN+rVV10 barriers and other energies differed by a mean 0.018 eV (under 2%), and by at most 0.05 eV but for two reaction energies (0.13 and 0.28 eV), whose searches probably found different products. The other 2 weren't compared. RPBE has no dispersion term, so can put a state that dispersion binds, as it does a large adsorbed molecule, far too high. The methods' agreement is therefore also counted without it. A value “on a cluster” is a hybrid's on the slab, corrected to the named method on a cluster that is cut from it, and so isn't independent of that hybrid's."}], "members": [{"member": "Br₂", "note": "No path was found. A search for the etchant's first reaction there has a record of its own. In its product one of the etchant's halogens bridges two atoms."}, {"member": "Cl₂", "note": "No path was found. A search for the etchant's first reaction there has a record of its own. In its product one of the etchant's halogens bridges two atoms."}, {"member": "F₂", "note": "No path was found. A search for the etchant's first reaction there has a record of its own. In the surface after the step F74 lies 1.8 Å under Ge46, where it may not get directly from the gas."}, {"member": "HBr", "r²SCAN+rVV10": 1.57, "HSE06-D3(BJ)": 1.67, "rev-vdW-DF2": 1.45, "RPBE": 1.79, "ωB97M-V on a cluster": 1.78}, {"member": "HCl", "r²SCAN+rVV10": 1.76, "HSE06-D3(BJ)": 1.9, "rev-vdW-DF2": 1.63, "RPBE": 1.99, "ωB97M-V on a cluster": 1.99}, {"member": "HF", "r²SCAN+rVV10": 1.92, "HSE06-D3(BJ)": 2.12, "rev-vdW-DF2": 1.85, "RPBE": 2.06, "ωB97M-V on a cluster": 2.16}, {"member": "H₂", "r²SCAN+rVV10": 2.77, "HSE06-D3(BJ)": 2.79, "rev-vdW-DF2": 2.64, "RPBE": 2.84, "ωB97M-V on a cluster": 2.94}, {"member": "H₂O", "r²SCAN+rVV10": 1.96, "HSE06-D3(BJ)": 2.12, "rev-vdW-DF2": 1.92, "RPBE": 2.24, "ωB97M-V on a cluster": 2.17}, {"member": "NH₃", "r²SCAN+rVV10": 2.06, "HSE06-D3(BJ)": 2.14, "rev-vdW-DF2": 2.04, "RPBE": 2.34, "ωB97M-V on a cluster": 2.23}], "agreement": {"margin": 0.03, "all methods but RPBE and ωB97M-V on a cluster": {"on_each_member's_sign": {"agree": 6, "disagree": 0}, "on_each_pair's_order": {"agree": 12, "disagree": 0, "too_close_to_tell": 3}}, "all methods": {"on_each_member's_sign": {"agree": 6, "disagree": 0}, "on_each_pair's_order": {"agree": 12, "disagree": 0, "too_close_to_tell": 3}}, "HSE06-D3(BJ) against r²SCAN+rVV10": {"on_each_member's_sign": {"agree": 6, "disagree": 0}, "on_each_pair's_order": {"agree": 12, "disagree": 0, "too_close_to_tell": 3}, "mean_difference": 0.117, "mean_absolute_difference_as_percent_of_the_mean_size": 5.8, "mean_absolute_difference_in_changes_between_members_as_percent_of_their_mean_size": 17.0}, "rev-vdW-DF2 against r²SCAN+rVV10": {"on_each_member's_sign": {"agree": 6, "disagree": 0}, "on_each_pair's_order": {"agree": 15, "disagree": 0}, "mean_difference": -0.085, "mean_absolute_difference_as_percent_of_the_mean_size": 4.2, "mean_absolute_difference_in_changes_between_members_as_percent_of_their_mean_size": 12.5}, "RPBE against r²SCAN+rVV10": {"on_each_member's_sign": {"agree": 6, "disagree": 0}, "on_each_pair's_order": {"agree": 15, "disagree": 0}, "mean_difference": 0.203, "mean_absolute_difference_as_percent_of_the_mean_size": 10.1, "mean_absolute_difference_in_changes_between_members_as_percent_of_their_mean_size": 21.3}, "ωB97M-V on a cluster against r²SCAN+rVV10": {"on_each_member's_sign": {"agree": 6, "disagree": 0}, "on_each_pair's_order": {"agree": 14, "disagree": 0, "too_close_to_tell": 1}, "mean_difference": 0.205, "mean_absolute_difference_as_percent_of_the_mean_size": 10.2, "mean_absolute_difference_in_changes_between_members_as_percent_of_their_mean_size": 7.6}}}, {"quantity": "the largest rise on the whole way from the reactants to the products, any desorption included, in eV", "methods_and_checks": [{"for": ["Br₂", "Cl₂", "F₂"], "about": "Plane-wave PAW DFT on slabs in VASP 6.6.1, with no zero-point terms. A learned potential proposed the structures, r²SCAN+rVV10 converged them, and any other method is a single point on those. Where 17 saddles from the same search were set against experiments, mostly for small molecules on silicon and metals, r²SCAN+rVV10's energy from the gas was off by 0.38 eV on average (70% of their mean size), and too low in 16. Against seven measured activation energies of eliminations from silanes, halodisilanes and germanes in the gas, r²SCAN+rVV10 with zero-point terms was off by 0.18 eV on average (8%), and missed our mark on the changes between like reactions (0.28 eV off, or about 100% of their mean size). On those molecules ωB97M-V (7%) and CCSD(T) (5%) met our marks. The highest step of one atom's removal didn't predict the measured activation energies of eight whole etches of Si and SiO₂, and missed our mark. Three of those, all by halogens or their atoms, had a stage for which no path to a stable product was found, and the other five were off by 0.8 eV on average (about 80%). These checks, and any counts of repeated searches, are from calculations in our DFT code, another code. The quickest 26 of 28 steps that were searched afresh in both codes had the same sort of outcome, though in one a search found only a part of the path. Their r²SCAN+rVV10 barriers and other energies differed by a mean 0.018 eV (under 2%), and by at most 0.05 eV but for two reaction energies (0.13 and 0.28 eV), whose searches probably found different products. The other 2 weren't compared. RPBE has no dispersion term, so can put a state that dispersion binds, as it does a large adsorbed molecule, far too high. The methods' agreement is therefore also counted without it."}, {"for": ["HBr", "HCl", "HF", "H₂", "H₂O", "NH₃"], "about": "Plane-wave PAW DFT on slabs in VASP 6.6.1, with no zero-point terms. A learned potential proposed the structures, r²SCAN+rVV10 converged them, and any other method is a single point on those. Where 17 saddles from the same search were set against experiments, mostly for small molecules on silicon and metals, r²SCAN+rVV10's energy from the gas was off by 0.38 eV on average (70% of their mean size), and too low in 16. Against seven measured activation energies of eliminations from silanes, halodisilanes and germanes in the gas, r²SCAN+rVV10 with zero-point terms was off by 0.18 eV on average (8%), and missed our mark on the changes between like reactions (0.28 eV off, or about 100% of their mean size). On those molecules ωB97M-V (7%) and CCSD(T) (5%) met our marks. The highest step of one atom's removal didn't predict the measured activation energies of eight whole etches of Si and SiO₂, and missed our mark. Three of those, all by halogens or their atoms, had a stage for which no path to a stable product was found, and the other five were off by 0.8 eV on average (about 80%). These checks, and any counts of repeated searches, are from calculations in our DFT code, another code. The quickest 26 of 28 steps that were searched afresh in both codes had the same sort of outcome, though in one a search found only a part of the path. Their r²SCAN+rVV10 barriers and other energies differed by a mean 0.018 eV (under 2%), and by at most 0.05 eV but for two reaction energies (0.13 and 0.28 eV), whose searches probably found different products. The other 2 weren't compared. RPBE has no dispersion term, so can put a state that dispersion binds, as it does a large adsorbed molecule, far too high. The methods' agreement is therefore also counted without it. A value “on a cluster” is a hybrid's on the slab, corrected to the named method on a cluster that is cut from it, and so isn't independent of that hybrid's."}], "members": [{"member": "Br₂", "note": "No path was found. A search for the etchant's first reaction there has a record of its own. In its product one of the etchant's halogens bridges two atoms."}, {"member": "Cl₂", "note": "No path was found. A search for the etchant's first reaction there has a record of its own. In its product one of the etchant's halogens bridges two atoms."}, {"member": "F₂", "note": "No path was found. A search for the etchant's first reaction there has a record of its own. In the surface after the step F74 lies 1.8 Å under Ge46, where it may not get directly from the gas."}, {"member": "HBr", "r²SCAN+rVV10": 1.57, "HSE06-D3(BJ)": 1.67, "rev-vdW-DF2": 1.45, "RPBE": 1.84, "ωB97M-V on a cluster": 1.78}, {"member": "HCl", "r²SCAN+rVV10": 1.76, "HSE06-D3(BJ)": 1.9, "rev-vdW-DF2": 1.63, "RPBE": 2.03, "ωB97M-V on a cluster": 1.99}, {"member": "HF", "r²SCAN+rVV10": 1.92, "HSE06-D3(BJ)": 2.12, "rev-vdW-DF2": 1.85, "RPBE": 2.06, "ωB97M-V on a cluster": 2.16}, {"member": "H₂", "r²SCAN+rVV10": 2.77, "HSE06-D3(BJ)": 2.79, "rev-vdW-DF2": 2.64, "RPBE": 2.84, "ωB97M-V on a cluster": 2.94}, {"member": "H₂O", "r²SCAN+rVV10": 1.96, "HSE06-D3(BJ)": 2.12, "rev-vdW-DF2": 1.92, "RPBE": 2.3, "ωB97M-V on a cluster": 2.17}, {"member": "NH₃", "r²SCAN+rVV10": 2.06, "HSE06-D3(BJ)": 2.14, "rev-vdW-DF2": 2.04, "RPBE": 2.44, "ωB97M-V on a cluster": 2.23}], "agreement": {"margin": 0.03, "all methods but RPBE and ωB97M-V on a cluster": {"on_each_member's_sign": {"agree": 6, "disagree": 0}, "on_each_pair's_order": {"agree": 12, "disagree": 0, "too_close_to_tell": 3}}, "all methods": {"on_each_member's_sign": {"agree": 6, "disagree": 0}, "on_each_pair's_order": {"agree": 11, "disagree": 0, "too_close_to_tell": 4}}, "HSE06-D3(BJ) against r²SCAN+rVV10": {"on_each_member's_sign": {"agree": 6, "disagree": 0}, "on_each_pair's_order": {"agree": 12, "disagree": 0, "too_close_to_tell": 3}, "mean_difference": 0.117, "mean_absolute_difference_as_percent_of_the_mean_size": 5.8, "mean_absolute_difference_in_changes_between_members_as_percent_of_their_mean_size": 17.0}, "rev-vdW-DF2 against r²SCAN+rVV10": {"on_each_member's_sign": {"agree": 6, "disagree": 0}, "on_each_pair's_order": {"agree": 15, "disagree": 0}, "mean_difference": -0.085, "mean_absolute_difference_as_percent_of_the_mean_size": 4.2, "mean_absolute_difference_in_changes_between_members_as_percent_of_their_mean_size": 12.5}, "RPBE against r²SCAN+rVV10": {"on_each_member's_sign": {"agree": 6, "disagree": 0}, "on_each_pair's_order": {"agree": 14, "disagree": 0, "too_close_to_tell": 1}, "mean_difference": 0.245, "mean_absolute_difference_as_percent_of_the_mean_size": 12.2, "mean_absolute_difference_in_changes_between_members_as_percent_of_their_mean_size": 31.0}, "ωB97M-V on a cluster against r²SCAN+rVV10": {"on_each_member's_sign": {"agree": 6, "disagree": 0}, "on_each_pair's_order": {"agree": 14, "disagree": 0, "too_close_to_tell": 1}, "mean_difference": 0.205, "mean_absolute_difference_as_percent_of_the_mean_size": 10.2, "mean_absolute_difference_in_changes_between_members_as_percent_of_their_mean_size": 7.6}}}, {"quantity": "the saddle's energy from the gas, in eV", "methods_and_checks": [{"for": ["Br₂", "Cl₂", "F₂"], "about": "Plane-wave PAW DFT on slabs in VASP 6.6.1, with no zero-point terms. A learned potential proposed the structures, r²SCAN+rVV10 converged them, and any other method is a single point on those. Where 17 saddles from the same search were set against experiments, mostly for small molecules on silicon and metals, r²SCAN+rVV10's energy from the gas was off by 0.38 eV on average (70% of their mean size), and too low in 16. Against seven measured activation energies of eliminations from silanes, halodisilanes and germanes in the gas, r²SCAN+rVV10 with zero-point terms was off by 0.18 eV on average (8%), and missed our mark on the changes between like reactions (0.28 eV off, or about 100% of their mean size). On those molecules ωB97M-V (7%) and CCSD(T) (5%) met our marks. The highest step of one atom's removal didn't predict the measured activation energies of eight whole etches of Si and SiO₂, and missed our mark. Three of those, all by halogens or their atoms, had a stage for which no path to a stable product was found, and the other five were off by 0.8 eV on average (about 80%). These checks, and any counts of repeated searches, are from calculations in our DFT code, another code. The quickest 26 of 28 steps that were searched afresh in both codes had the same sort of outcome, though in one a search found only a part of the path. Their r²SCAN+rVV10 barriers and other energies differed by a mean 0.018 eV (under 2%), and by at most 0.05 eV but for two reaction energies (0.13 and 0.28 eV), whose searches probably found different products. The other 2 weren't compared. RPBE has no dispersion term, so can put a state that dispersion binds, as it does a large adsorbed molecule, far too high. The methods' agreement is therefore also counted without it."}, {"for": ["HBr", "HCl", "HF", "H₂", "H₂O", "NH₃"], "about": "Plane-wave PAW DFT on slabs in VASP 6.6.1, with no zero-point terms. A learned potential proposed the structures, r²SCAN+rVV10 converged them, and any other method is a single point on those. Where 17 saddles from the same search were set against experiments, mostly for small molecules on silicon and metals, r²SCAN+rVV10's energy from the gas was off by 0.38 eV on average (70% of their mean size), and too low in 16. Against seven measured activation energies of eliminations from silanes, halodisilanes and germanes in the gas, r²SCAN+rVV10 with zero-point terms was off by 0.18 eV on average (8%), and missed our mark on the changes between like reactions (0.28 eV off, or about 100% of their mean size). On those molecules ωB97M-V (7%) and CCSD(T) (5%) met our marks. The highest step of one atom's removal didn't predict the measured activation energies of eight whole etches of Si and SiO₂, and missed our mark. Three of those, all by halogens or their atoms, had a stage for which no path to a stable product was found, and the other five were off by 0.8 eV on average (about 80%). These checks, and any counts of repeated searches, are from calculations in our DFT code, another code. The quickest 26 of 28 steps that were searched afresh in both codes had the same sort of outcome, though in one a search found only a part of the path. Their r²SCAN+rVV10 barriers and other energies differed by a mean 0.018 eV (under 2%), and by at most 0.05 eV but for two reaction energies (0.13 and 0.28 eV), whose searches probably found different products. The other 2 weren't compared. RPBE has no dispersion term, so can put a state that dispersion binds, as it does a large adsorbed molecule, far too high. The methods' agreement is therefore also counted without it. A value “on a cluster” is a hybrid's on the slab, corrected to the named method on a cluster that is cut from it, and so isn't independent of that hybrid's."}], "members": [{"member": "Br₂", "note": "No path was found. A search for the etchant's first reaction there has a record of its own. In its product one of the etchant's halogens bridges two atoms."}, {"member": "Cl₂", "note": "No path was found. A search for the etchant's first reaction there has a record of its own. In its product one of the etchant's halogens bridges two atoms."}, {"member": "F₂", "note": "No path was found. A search for the etchant's first reaction there has a record of its own. In the surface after the step F74 lies 1.8 Å under Ge46, where it may not get directly from the gas."}, {"member": "HBr", "r²SCAN+rVV10": 1.42, "HSE06-D3(BJ)": 1.46, "rev-vdW-DF2": 1.29, "RPBE": 1.84, "ωB97M-V on a cluster": 1.63}, {"member": "HCl", "r²SCAN+rVV10": 1.62, "HSE06-D3(BJ)": 1.72, "rev-vdW-DF2": 1.48, "RPBE": 2.03, "ωB97M-V on a cluster": 1.85}, {"member": "HF", "r²SCAN+rVV10": 1.76, "HSE06-D3(BJ)": 1.97, "rev-vdW-DF2": 1.7, "RPBE": 2.06, "ωB97M-V on a cluster": 2.02}, {"member": "H₂", "r²SCAN+rVV10": 2.75, "HSE06-D3(BJ)": 2.74, "rev-vdW-DF2": 2.61, "RPBE": 2.86, "ωB97M-V on a cluster": 2.91}, {"member": "H₂O", "r²SCAN+rVV10": 1.84, "HSE06-D3(BJ)": 2.01, "rev-vdW-DF2": 1.81, "RPBE": 2.3, "ωB97M-V on a cluster": 2.06}, {"member": "NH₃", "r²SCAN+rVV10": 1.93, "HSE06-D3(BJ)": 2.0, "rev-vdW-DF2": 1.9, "RPBE": 2.44, "ωB97M-V on a cluster": 2.08}], "agreement": {"margin": 0.03, "all methods but RPBE and ωB97M-V on a cluster": {"on_each_member's_sign": {"agree": 6, "disagree": 0}, "on_each_pair's_order": {"agree": 13, "disagree": 0, "too_close_to_tell": 2}}, "all methods": {"on_each_member's_sign": {"agree": 6, "disagree": 0}, "on_each_pair's_order": {"agree": 12, "disagree": 0, "too_close_to_tell": 3}}, "HSE06-D3(BJ) against r²SCAN+rVV10": {"on_each_member's_sign": {"agree": 6, "disagree": 0}, "on_each_pair's_order": {"agree": 13, "disagree": 0, "too_close_to_tell": 2}, "mean_difference": 0.0967, "mean_absolute_difference_as_percent_of_the_mean_size": 5.3, "mean_absolute_difference_in_changes_between_members_as_percent_of_their_mean_size": 19.8}, "rev-vdW-DF2 against r²SCAN+rVV10": {"on_each_member's_sign": {"agree": 6, "disagree": 0}, "on_each_pair's_order": {"agree": 15, "disagree": 0}, "mean_difference": -0.0883, "mean_absolute_difference_as_percent_of_the_mean_size": 4.7, "mean_absolute_difference_in_changes_between_members_as_percent_of_their_mean_size": 12.4}, "RPBE against r²SCAN+rVV10": {"on_each_member's_sign": {"agree": 6, "disagree": 0}, "on_each_pair's_order": {"agree": 14, "disagree": 0, "too_close_to_tell": 1}, "mean_difference": 0.368, "mean_absolute_difference_as_percent_of_the_mean_size": 19.5, "mean_absolute_difference_in_changes_between_members_as_percent_of_their_mean_size": 32.5}, "ωB97M-V on a cluster against r²SCAN+rVV10": {"on_each_member's_sign": {"agree": 6, "disagree": 0}, "on_each_pair's_order": {"agree": 14, "disagree": 0, "too_close_to_tell": 1}, "mean_difference": 0.205, "mean_absolute_difference_as_percent_of_the_mean_size": 10.9, "mean_absolute_difference_in_changes_between_members_as_percent_of_their_mean_size": 10.1}}}, {"quantity": "the reaction energy, in eV"}, {"quantity": "the adsorption energy, in eV", "methods_and_checks": ["Plane-wave PAW DFT on slabs in VASP 6.6.1, with no zero-point terms. A learned potential proposed the structures, r²SCAN+rVV10 converged them, and any other method is a single point on those. Where 17 saddles from the same search were set against experiments, mostly for small molecules on silicon and metals, r²SCAN+rVV10's energy from the gas was off by 0.38 eV on average (70% of their mean size), and too low in 16. Against seven measured activation energies of eliminations from silanes, halodisilanes and germanes in the gas, r²SCAN+rVV10 with zero-point terms was off by 0.18 eV on average (8%), and missed our mark on the changes between like reactions (0.28 eV off, or about 100% of their mean size). On those molecules ωB97M-V (7%) and CCSD(T) (5%) met our marks. The highest step of one atom's removal didn't predict the measured activation energies of eight whole etches of Si and SiO₂, and missed our mark. Three of those, all by halogens or their atoms, had a stage for which no path to a stable product was found, and the other five were off by 0.8 eV on average (about 80%). These checks, and any counts of repeated searches, are from calculations in our DFT code, another code. The quickest 26 of 28 steps that were searched afresh in both codes had the same sort of outcome, though in one a search found only a part of the path. Their r²SCAN+rVV10 barriers and other energies differed by a mean 0.018 eV (under 2%), and by at most 0.05 eV but for two reaction energies (0.13 and 0.28 eV), whose searches probably found different products. The other 2 weren't compared. RPBE has no dispersion term, so can put a state that dispersion binds, as it does a large adsorbed molecule, far too high. The methods' agreement is therefore also counted without it. A value “on a cluster” is a hybrid's on the slab, corrected to the named method on a cluster that is cut from it, and so isn't independent of that hybrid's."], "members": [{"member": "HBr", "r²SCAN+rVV10": -0.15, "HSE06-D3(BJ)": -0.22, "rev-vdW-DF2": -0.16, "RPBE": 0.05, "ωB97M-V on a cluster": -0.15}, {"member": "HCl", "r²SCAN+rVV10": -0.14, "HSE06-D3(BJ)": -0.18, "rev-vdW-DF2": -0.15, "RPBE": 0.03, "ωB97M-V on a cluster": -0.13}, {"member": "HF", "r²SCAN+rVV10": -0.16, "HSE06-D3(BJ)": -0.15, "rev-vdW-DF2": -0.15, "RPBE": 0.0, "ωB97M-V on a cluster": -0.13}, {"member": "H₂", "r²SCAN+rVV10": -0.02, "HSE06-D3(BJ)": -0.05, "rev-vdW-DF2": -0.03, "RPBE": 0.02, "ωB97M-V on a cluster": -0.03}, {"member": "H₂O", "r²SCAN+rVV10": -0.12, "HSE06-D3(BJ)": -0.11, "rev-vdW-DF2": -0.11, "RPBE": 0.06, "ωB97M-V on a cluster": -0.11}, {"member": "NH₃", "r²SCAN+rVV10": -0.14, "HSE06-D3(BJ)": -0.14, "rev-vdW-DF2": -0.14, "RPBE": 0.1, "ωB97M-V on a cluster": -0.15}], "agreement": {"margin": 0.03, "all methods but RPBE and ωB97M-V on a cluster": {"on_each_member's_sign": {"agree": 5, "disagree": 0, "too_close_to_tell": 1}, "on_each_pair's_order": {"agree": 6, "disagree": 0, "too_close_to_tell": 9}}, "all methods": {"on_each_member's_sign": {"agree": 0, "disagree": 3, "too_close_to_tell": 3}, "on_each_pair's_order": {"agree": 0, "disagree": 4, "too_close_to_tell": 11}}, "HSE06-D3(BJ) against r²SCAN+rVV10": {"on_each_member's_sign": {"agree": 5, "disagree": 0, "too_close_to_tell": 1}, "on_each_pair's_order": {"agree": 6, "disagree": 0, "too_close_to_tell": 9}, "mean_difference": -0.02, "mean_absolute_difference_as_percent_of_the_mean_size": 21.9, "mean_absolute_difference_in_changes_between_members_as_percent_of_their_mean_size": 73.4}, "rev-vdW-DF2 against r²SCAN+rVV10": {"on_each_member's_sign": {"agree": 5, "disagree": 0, "too_close_to_tell": 1}, "on_each_pair's_order": {"agree": 6, "disagree": 0, "too_close_to_tell": 9}, "mean_difference": -0.00167, "mean_absolute_difference_as_percent_of_the_mean_size": 6.8, "mean_absolute_difference_in_changes_between_members_as_percent_of_their_mean_size": 21.5}, "RPBE against r²SCAN+rVV10": {"on_each_member's_sign": {"agree": 0, "disagree": 3, "too_close_to_tell": 3}, "on_each_pair's_order": {"agree": 1, "disagree": 2, "too_close_to_tell": 12}, "mean_difference": 0.165, "mean_absolute_difference_as_percent_of_the_mean_size": 135.6, "mean_absolute_difference_in_changes_between_members_as_percent_of_their_mean_size": 143.0}, "ωB97M-V on a cluster against r²SCAN+rVV10": {"on_each_member's_sign": {"agree": 5, "disagree": 0, "too_close_to_tell": 1}, "on_each_pair's_order": {"agree": 5, "disagree": 0, "too_close_to_tell": 10}, "mean_difference": 0.005, "mean_absolute_difference_as_percent_of_the_mean_size": 9.6, "mean_absolute_difference_in_changes_between_members_as_percent_of_their_mean_size": 34.2}}}]}